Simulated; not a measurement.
{"reaction": "ZnEt2(thf) → ZnEt2 + THF", "what": "Loss of thf from diethyl(tetrahydrofuran)zinc as a neutral molecule, in the gas", "ligands": {"Et": "ethyl", "thf": "tetrahydrofuran"}, "about": "Each species is calculated as one uncharged molecule in vacuum, in its lowest form found, whatever its form in a real solid, liquid or vapour. Molecules are chosen to fill series, and some have never been made.", "series": ["Loss of L from ZnEt2L as a neutral molecule, in the gas", "Loss of thf from Zn(thf)Z2 as a neutral molecule, in the gas"], "method": {"program": "Our DFT code, in Gaussian basis sets, with all electrons and scalar relativity (X2C).", "structures": "Shapes, conformers and spins were searched with the learned potential OrbMol-v2. The lowest few of each spin were then relaxed in PBE0-D3(BJ), which also gave the harmonic vibrations. That used x2c-TZVPPall on C and H, and the energies' basis on other atoms.", "energies": "Single points on those structures, each with a search for lower electronic states, in x2c-TZVPPall (quadruple zeta from K on) with added diffuse functions, and with no counterpoise correction. Open shells are unrestricted, and so is a singlet where that lowers it. Each species has the spin that is lowest in ωB97M-V, which is the main method. ωB97M(2) is a double hybrid.", "CCSD(T)": "On restricted Hartree–Fock orbitals, in x2c-TZVPPall, plus MP2's change on going to x2c-QZVPPall with added diffuse functions. Hf to Hg instead have cc-pwCVTZ-PP and cc-pwCVQZ-PP, with core potentials. The valence is correlated, with any shells just under it, and the rest is frozen. It isn't extrapolated to a complete basis.", "ωB97M-V in PySCF": "A repeat in a second code, PySCF, on the same structures, in def2-TZVPPD, which has core potentials beyond Kr and otherwise no relativity.", "thermal_terms": "An ideal gas at 1 bar, of rigid rotors with PBE0-D3(BJ)'s unscaled harmonic vibrations. The entropy of modes under about 100 cm⁻¹ is damped by Grimme's formula. Only one conformer counts, so entropies and free energies of floppy molecules are rough. All the methods share these terms, and the spin–orbit shift.", "charges_and_bond_orders": "Intrinsic charges and spin populations come from our DFT code's own form of intrinsic atomic orbitals, and bond orders are Wiberg–Mayer indices in similar orbitals.", "spin_orbit_coupling": "Only degenerate radicals' first-order lowering is counted, from their PBE0 orbitals, or for a free atom from our DFT code's built-in PBE atom."}, "check_against_measurements": "This reaction counts as unchecked, as the check had too few cases like it. On 25 measured binding enthalpies of neutral ligands (mostly CO on transition metals, and amines and ethers on group 13), ωB97M-V is off by a mean of 13 kJ/mol (12%), and misses the marks that were set beforehand.", "check_of_the_search": "Of 139 random reactions that were searched again, with 2.5 times the effort and other random starts, 0 of 263 species and 2 of 32 saddles came out over 4 kJ/mol lower. The largest fall in a barrier was 41 kJ/mol (13%). The reaction enthalpies moved by a mean of 0.1 kJ/mol (0.04%). That leaves out 1 whose repeat hadn't ended.", "products_less_reactants": {"enthalpy_at_298_K_kJ_per_mol": {"ωB97M-V": 32.5, "PBE0-D3(BJ)": 27.9, "r²SCAN-D4": 30.7, "ωB97M(2)": 32.9, "CCSD(T)": 37.3, "ωB97M-V in PySCF": 35.3}, "agreement": "The 6 values agree on its sign. They span 9 kJ/mol, or 29% of ωB97M-V's.", "its_parts_kJ_per_mol": {"ωB97M-V electronic energy": 38.4, "spin–orbit shift": 0.0, "PBE0-D3(BJ) zero-point energy": -4.4, "heating to 298 K": -1.5}, "PBE0-D3(BJ)_entropy_at_298_K_J_per_mol_K": 166, "ωB97M-V_Gibbs_energy_at_1_bar_kJ_per_mol": {"298 K": -17, "500 K": -53, "700 K": -88}, "D3(BJ)_dispersion's_part_of_PBE0's_value_kJ_per_mol": 18.4}, "the_broken_bond_in_PBE0-D3(BJ)": {"ligand": "thf", "distances_Å": {"Zn–O": 2.436}, "bond_order": 0.05, "relaxed_force_constant_N_per_m": 14, "ligand's_intrinsic_charge_e": 0.01, "ligand's_Bader_charge_e": 0.02, "electronic_energy_to_part_the_unrelaxed_fragments_kJ_per_mol": 40, "their_relaxation_afterwards_kJ_per_mol": {"the rest": -5, "the ligand": -1}}, "ceilings_on_the_rate": {"method": "A rough ceiling, as no path was searched: the equilibrium constant, times the rate at which the two products would rejoin if every collision of hard spheres 5 Å across did so, and at most kT/h. A barrier to rejoining, a change of spin or the need to line up makes the real rate lower, perhaps by powers of ten. It's the forward rate alone, in the high-pressure limit, so a small molecule at a reactor's pressure can be far slower, and a surface far faster. The rates aren't checked against measurements, and an error of 10 kJ/mol changes one 8-fold at 300 °C. The methods share their entropies, whose error can be tenfold too, and isn't in the spread.", "200 °C": "In every method it's at the cap that kT/h sets, 10^13.0 per s, so the energies don't limit it.", "300 °C": "In every method it's at the cap that kT/h sets, 10^13.1 per s, so the energies don't limit it.", "400 °C": "In every method it's at the cap that kT/h sets, 10^13.1 per s, so the energies don't limit it."}, "species": [{"species": "ZnEt2(thf)", "name": "diethyl(tetrahydrofuran)zinc", "formula": "C8H18OZn", "spin": "singlet", "starts_relaxed": {"by the learned potential": 48, "by DFT, until clearly higher": 4}, "in_PBE0-D3(BJ)": {"bonds_to_the_centre": [{"ligand": "Et", "count": 2, "distances_Å": {"Zn–C": 1.954}, "bond_order": 0.53, "relaxed_force_constant_N_per_m": 204, "ligand's_intrinsic_charge_e": -0.6}, {"ligand": "thf", "count": 1, "distances_Å": {"Zn–O": 2.436}, "bond_order": 0.05, "relaxed_force_constant_N_per_m": 14, "ligand's_intrinsic_charge_e": 0.01}], "angles_degrees": {"C–Zn–C": [167], "C–Zn–O": [95, 97]}, "centre's_charge_e": {"intrinsic": 1.19, "Bader": 0.85}, "dipole_moment_D": 3.02, "highest_filled_level_eV": -6.09, "orbital_gap_eV": 5.78, "zero_point_energy_kJ_per_mol": 649.6, "entropy_at_298_K_J_per_mol_K": 508, "strongest_harmonic_infrared_bands_[cm⁻¹,km/mol]": [[1119, 70], [3014, 163], [3022, 79], [3076, 107], [3098, 108]], "atoms_Å": "Zn 0.000 0.000 0.000; C 1.468 2.455 -0.717; C 0.133 1.942 -0.180; H 2.308 2.137 -0.095; H 1.503 3.548 -0.774; H 1.669 2.079 -1.724; H -0.074 2.398 0.796; H -0.681 2.284 -0.828; C -0.948 -2.425 1.359; C -0.515 -1.886 -0.004; H -1.829 -1.902 1.739; H -1.201 -3.491 1.329; H -0.168 -2.308 2.116; H 0.318 -2.483 -0.394; H -1.327 -2.025 -0.725; C 2.565 -1.595 3.209; C 1.968 -0.250 3.641; C 2.226 0.624 2.429; O 2.028 -0.248 1.327; C 2.611 -1.501 1.676; H 1.961 -2.436 3.548; H 3.569 -1.727 3.615; H 0.892 -0.341 3.803; H 2.417 0.143 4.552; H 1.542 1.463 2.318; H 3.256 1.003 2.422; H 2.037 -2.277 1.173; H 3.641 -1.531 1.306"}}, {"species": "ZnEt2", "name": "diethylzinc (DEZ)", "formula": "C4H10Zn", "spin": "singlet", "starts_relaxed": {"by the learned potential": 32, "by DFT, until clearly higher": 2}, "in_PBE0-D3(BJ)": {"bonds_to_the_centre": [{"ligand": "Et", "count": 2, "distances_Å": {"Zn–C": 1.941}, "bond_order": 0.54, "relaxed_force_constant_N_per_m": 216, "ligand's_intrinsic_charge_e": -0.57}], "angles_degrees": {"C–Zn–C": [179]}, "centre's_charge_e": {"intrinsic": 1.14, "Bader": 0.8}, "dipole_moment_D": 0.19, "highest_filled_level_eV": -6.54, "orbital_gap_eV": 6.18, "zero_point_energy_kJ_per_mol": 337.9, "entropy_at_298_K_J_per_mol_K": 377, "strongest_harmonic_infrared_bands_[cm⁻¹,km/mol]": [[576, 42], [637, 30], [3025, 164], [3084, 71], [3103, 85]], "atoms_Å": "Zn 0.000 0.000 0.000; C -0.057 -0.096 -2.931; C 0.087 0.854 -1.741; H -0.003 0.433 -3.888; H 0.727 -0.857 -2.943; H -1.013 -0.626 -2.916; H -0.689 1.626 -1.784; H 1.038 1.394 -1.808; C -1.222 -1.904 1.866; C -0.102 -0.873 1.731; H -1.123 -2.713 1.138; H -1.236 -2.369 2.857; H -2.208 -1.458 1.711; H -0.213 -0.099 2.498; H 0.866 -1.345 1.932"}}, {"species": "THF", "name": "tetrahydrofuran", "formula": "C4H8O", "smiles": "C1CCOC1", "spin": "singlet"}], "run_times": ["search over shapes, conformers and spins, with the learned potential OrbMol-v2, 3 runs (13 to 28 atoms): 16 to 250 s each on 4 vCPUs (AMD EPYC).", "PBE0-D3(BJ) relaxations and vibrations, in our DFT code (28 atoms): 292 s on 16 vCPUs (AMD EPYC).", "single points in four functionals, with PBE0's charges and bond orders, in our DFT code (28 atoms): 156 s on 16 vCPUs (AMD EPYC).", "PBE0-D3(BJ) relaxations and vibrations, in our DFT code, 2 runs (13 to 15 atoms): 22 to 100 s each on 4 vCPUs (AMD EPYC).", "single points in four functionals, with PBE0's charges and bond orders, in our DFT code, 2 runs (13 to 15 atoms): 46 to 84 s each on 4 vCPUs (AMD EPYC).", "CCSD(T) in a triple-zeta basis, and MP2 in a quadruple-zeta one, in our DFT code (28 atoms): 41 s on one H200.", "CCSD(T) in a triple-zeta basis, and MP2 in a quadruple-zeta one, in our DFT code, 2 runs (13 to 15 atoms): 18 to 62 s each on 16 vCPUs (AMD EPYC).", "PBE0-D3(BJ) single points of the two unrelaxed fragments, in our DFT code (15 atoms): 8 s on 8 vCPUs (AMD EPYC)."]}